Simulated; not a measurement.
{"material": "amorphous Al₇₃Mg₂₇ oxide", "family": "amorphous high-κ oxides", "design": {"base": "Al", "second": "Mg", "second_percent": 27, "third": null, "third_percent": 0, "fourth": null, "fourth_percent": 0, "nitrogen": 0}, "nominal_atomic_percent": {"Al": 30.87, "Mg": 11.42, "O": 57.72}, "method": "One cell of this glass, which learned potentials quenched from the melt and DFT then relaxed. One cell's values scatter about the glass's. Springs kept the hot anions from pairing. So fast a quench leaves more disorder than a real glass has, and the composition may really crystallise or unmix. VASP then calculated the cells in r²SCAN+rVV10 at one k-point, without spin. A cell counts as relaxed if no force is over 0.15 eV/Å. A learned potential proposes how the ions follow a strain or a field, and directions in which it slides are pinned. That can leave one cell's modulus a fifth too high. The moduli are Voigt's averages, an upper bound. Neighbours are counted within 1.32 times the cation's usual distance to its three nearest anions, and their means are over the cations. The mean bond length averages each kind of bond's median. The formation energy is from the elements' crystals and molecules, whose runs had their own cutoff and k-meshes, with no correction. The electrons' responses are plain r²SCAN's. The spectrum is of independent electrons on a finer mesh, with the empty bands raised by HSE06's shift. Tauc's line is fitted where α is 30,000 to 200,000 per cm, and no gap is given where it ends well below the cells' lowest transitions. The index is at 633 nm, from ε∞ in a finite field, with that spectrum's dispersion.", "check_against_measurements": {"summary": "Against measurements on dense films and bulk glasses of oxides and oxynitrides, this method's mean error, and its root-mean-square error in a change, were: density 1% low and 5% (45 cases); Young's modulus 18% low and 21% (29 cases); index 1% high and 3% (34 cases); dielectric constant κ 3% low and 37% (76 cases); Tauc gap 13% low and 23% (31 cases, and 1 with no value). Over amorphous materials of all sorts, they were 1% high and 2% for 50 bond lengths, and 1% high and 13% for 53 coordination numbers. No formation energy or thermal conductivity was compared.", "properties": {"density": {"bar": "met", "least_change_taken_as_resolved": "12%"}, "Young's modulus": {"bar": "missed, with an error in a change of 21% (23% among films), against a bar of 11% and 64% for predicting no change", "least_change_taken_as_resolved": "26%"}, "refractive index": {"bar": "missed, with an error in a change of 4.1% among films, against a bar of 3.5% and 19% for predicting no change", "least_change_taken_as_resolved": "7%"}, "dielectric constant κ": {"bar": "missed, with an error in a change of 37% (45% among films), against a bar of 15% and 90% for predicting no change", "least_change_taken_as_resolved": "57%"}, "Tauc gap": {"bar": "missed, with an error in a change of 23%, against a bar of 9% and 39% for predicting no change", "least_change_taken_as_resolved": "26%"}, "mean bond length": {"bar": "missed, with an error in a change of 2.7% among films, against a bar of 2% and 22% for predicting no change", "least_change_taken_as_resolved": "4%"}, "mean coordination number": {"bar": "missed, with an error in a change of 13% (15% among films), against a bar of 10% and 69% for predicting no change", "least_change_taken_as_resolved": "17%"}}}, "atoms_in_the_cell": {"Al": 30, "Mg": 11, "O": 56}, "density_g_per_cm3": 2.939, "youngs_modulus_gpa": 139.841, "mean_coordination": 4.439, "mean_bond_length_angstrom": 1.855, "formation_energy_ev_per_atom": -3.157, "static_dielectric_constant": 7.641, "refractive_index": 1.646, "tauc_gap_ev": 5.043, "bulk_modulus_gpa": 110.85, "shear_modulus_gpa": 54.213, "electronic_dielectric_constant": 2.667, "hse06_gap_between_levels_at_gamma_ev": 4.642, "failures": [], "structure_from_the_learned_potential": {"cubic_cell_side_angstrom": 10.372, "positions_angstrom": {"Al": [[1.421, 6.788, 1.248], [5.41, 3.889, 10.127], [1.388, 1.392, 9.526], [9.898, 0.488, 2.086], [9.138, 6.035, 0.66], [8.252, 8.892, 0.406], [4.937, 2.228, 3.293], [9.196, 9.274, 4.763], [4.999, 8.691, 7.657], [3.546, 0.195, 5.631], [8.138, 2.834, 0.47], [6.721, 4.732, 2.175], [0.96, 6.983, 4.509], [2.641, 3.203, 4.085], [1.682, 9.287, 3.532], [6.678, 0.573, 6.639], [8.092, 4.471, 8.395], [8.244, 8.564, 7.437], [5.293, 5.252, 4.303], [10.22, 4.514, 3.286], [5.752, 9.97, 2.077], [2.44, 3.631, 1.272], [9.013, 1.479, 8.21], [5.284, 5.531, 7.466], [0.322, 9.1, 9.664], [8.646, 2.986, 5.692], [3.515, 9.281, 0.014], [7.314, 7.524, 3.0], [1.201, 2.21, 6.705], [2.539, 4.981, 6.207]], "Mg": [[7.876, 1.725, 3.465], [2.57, 4.295, 8.893], [8.268, 6.074, 5.436], [2.602, 7.429, 7.339], [0.616, 9.727, 6.806], [4.522, 2.834, 6.252], [4.082, 6.317, 1.438], [4.297, 8.005, 4.345], [10.354, 6.618, 8.304], [2.626, 0.982, 1.626], [6.04, 0.654, 9.733]], "O": [[2.4, 5.332, 0.857], [4.236, 10.329, 1.256], [3.283, 9.65, 4.055], [3.919, 4.375, 7.35], [9.021, 9.831, 6.432], [4.948, 0.94, 6.642], [7.352, 0.945, 8.221], [8.046, 7.378, 1.336], [6.584, 9.096, 6.977], [1.988, 10.17, 10.11], [8.143, 4.447, 1.216], [5.925, 3.682, 3.397], [1.665, 5.599, 7.73], [10.33, 5.643, 1.88], [4.56, 7.016, 8.026], [9.055, 3.332, 4.018], [8.77, 2.956, 9.186], [0.583, 8.77, 4.915], [3.788, 1.835, 4.657], [3.013, 7.774, 0.687], [1.062, 8.41, 8.12], [7.35, 1.771, 5.502], [1.425, 3.769, 2.955], [3.812, 8.895, 6.375], [1.682, 3.481, 5.631], [1.17, 0.315, 2.677], [6.407, 2.491, 0.19], [9.81, 2.107, 6.719], [8.999, 0.1, 3.554], [5.56, 5.168, 0.958], [8.73, 8.739, 9.111], [1.792, 2.553, 8.297], [6.097, 1.02, 3.005], [6.282, 4.589, 8.647], [8.915, 7.067, 6.973], [8.882, 1.826, 1.629], [1.461, 2.284, 0.634], [1.484, 7.622, 2.898], [7.026, 5.857, 3.467], [3.828, 4.325, 4.868], [8.985, 5.611, 9.336], [5.966, 5.747, 5.873], [9.787, 9.667, 0.826], [3.74, 3.444, 10.174], [8.329, 7.872, 4.347], [10.368, 0.518, 8.799], [6.877, 9.877, 0.724], [8.273, 4.362, 6.663], [5.91, 8.558, 3.065], [2.378, 6.622, 5.479], [10.172, 5.721, 4.584], [0.262, 7.335, 0.008], [4.383, 6.371, 3.333], [1.915, 0.68, 6.237], [4.703, 9.596, 9.118], [3.498, 2.664, 2.396]]}}, "structure_relaxed_by_dft": {"cubic_cell_side_angstrom": 10.369, "positions_angstrom": {"Al": [[1.423, 6.782, 1.253], [5.409, 3.886, 10.122], [1.379, 1.387, 9.521], [9.895, 0.491, 2.085], [9.146, 6.044, 0.658], [8.243, 8.893, 0.403], [4.938, 2.228, 3.293], [9.195, 9.271, 4.764], [4.995, 8.694, 7.654], [3.536, 0.198, 5.633], [8.145, 2.839, 0.469], [6.724, 4.732, 2.172], [0.962, 6.982, 4.509], [2.639, 3.202, 4.086], [1.69, 9.284, 3.532], [6.664, 0.575, 6.638], [8.097, 4.47, 8.39], [8.235, 8.559, 7.431], [5.295, 5.25, 4.302], [10.215, 4.51, 3.279], [5.745, 9.969, 2.078], [2.442, 3.628, 1.273], [9.006, 1.474, 8.203], [5.29, 5.526, 7.469], [0.318, 9.095, 9.664], [8.636, 2.982, 5.682], [3.511, 9.28, 0.011], [7.312, 7.521, 2.999], [1.185, 2.21, 6.697], [2.545, 4.983, 6.204]], "Mg": [[7.873, 1.719, 3.457], [2.565, 4.277, 8.88], [8.269, 6.068, 5.435], [2.6, 7.429, 7.347], [0.615, 9.727, 6.811], [4.517, 2.834, 6.246], [4.084, 6.319, 1.441], [4.294, 8.0, 4.346], [10.351, 6.615, 8.296], [2.624, 0.988, 1.625], [6.039, 0.661, 9.729]], "O": [[2.41, 5.329, 0.879], [4.225, 10.323, 1.262], [3.289, 9.649, 4.059], [3.923, 4.374, 7.349], [9.023, 9.821, 6.433], [4.936, 0.939, 6.644], [7.341, 0.95, 8.217], [8.046, 7.378, 1.337], [6.577, 9.098, 6.965], [1.983, 10.162, 10.103], [8.146, 4.449, 1.213], [5.925, 3.682, 3.393], [1.672, 5.598, 7.732], [10.333, 5.637, 1.878], [4.571, 7.016, 8.025], [9.047, 3.332, 4.012], [8.774, 2.953, 9.18], [0.586, 8.768, 4.913], [3.782, 1.835, 4.651], [3.012, 7.77, 0.678], [1.053, 8.401, 8.116], [7.34, 1.768, 5.496], [1.419, 3.75, 2.956], [3.799, 8.896, 6.384], [1.689, 3.48, 5.636], [1.172, 0.311, 2.672], [6.412, 2.494, 0.192], [9.795, 2.098, 6.709], [9.0, 0.1, 3.552], [5.557, 5.163, 0.956], [8.719, 8.737, 9.104], [1.776, 2.547, 8.29], [6.094, 1.019, 3.005], [6.289, 4.589, 8.649], [8.905, 7.058, 6.973], [8.875, 1.821, 1.626], [1.461, 2.284, 0.63], [1.491, 7.618, 2.898], [7.021, 5.856, 3.467], [3.825, 4.329, 4.864], [8.988, 5.61, 9.333], [5.967, 5.738, 5.873], [9.778, 9.67, 0.823], [3.74, 3.436, 10.161], [8.325, 7.87, 4.349], [10.36, 0.509, 8.792], [6.864, 9.872, 0.722], [8.275, 4.357, 6.66], [5.91, 8.56, 3.072], [2.382, 6.624, 5.481], [10.172, 5.716, 4.58], [0.263, 7.337, 0.015], [4.386, 6.373, 3.333], [1.904, 0.682, 6.23], [4.703, 9.598, 9.118], [3.508, 2.67, 2.388]]}}, "run_times": ["melt and quench on the learned potential PET-MAD-S 1.6 (with VASP's single points, to correct its pressure), 6 runs (97 to 99 atoms): 4,698 to 5,526 s each on 4 vCPUs (AMD EPYC).", "r²SCAN+rVV10 relaxation in VASP, 6 runs (97 to 99 atoms): 175 to 290 s each on 16 vCPUs (AMD EPYC).", "r²SCAN response to a field in VASP, 4 runs (97 atoms): 629 to 926 s each on 16 vCPUs (AMD EPYC).", "r²SCAN+rVV10 force constants in VASP, 4 runs (97 atoms): 505 to 742 s each on 16 vCPUs (AMD EPYC).", "r²SCAN+rVV10 elastic constants in VASP, 6 runs (97 to 99 atoms): 502 to 2,207 s each on 16 vCPUs (AMD EPYC).", "HSE06 levels in VASP, 4 runs (97 atoms): 122 to 129 s each on 16 vCPUs (AMD EPYC).", "r²SCAN optical spectrum in VASP, 4 runs (97 atoms): 260 to 531 s each on 16 vCPUs (AMD EPYC, Intel Xeon)."]}